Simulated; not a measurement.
{"property": "binding energies and charge levels of a defect pair", "host": "wurtzite AlN", "formula": "AlN", "space_group": "P6_3mc", "defect": "S on a site of N next to a vacancy of N", "symbol": "S_N–v_N", "method": "The defects' values and the gaps are calculated by DFT, and not measured. The main ones are the hybrid HSE06's, with PBE0's and r²SCAN's beside them where those were obtained. The program is the DFT code, a plane-wave PAW code, at 420 eV, with one mean-value k-point in each supercell. In every functional the cell is held at r²SCAN's lattice, and the host's sites and the distances between them are r²SCAN's. At each charge r²SCAN relaxed many starts in the small cell (sites, bonds made or broken, spins and random moves), and the best of those in the main cell. HSE06 then relaxed the best few at the charges that might be stable, with further starts where a carrier might settle on one atom. PBE0, whose gap is wider, relaxed HSE06's lowest states again. Charged cells have Kumagai and Oba's correction (Phys. Rev. B 89, 195205), by our own code, with the static permittivity. Band edges are the perfect crystal's in the same functional, a hybrid's from a coarse mesh plus r²SCAN's change to a fine one, and they aren't shifted to the measured gap. As a check of the size, r²SCAN's lowest structures were relaxed again in the large cell. There is no spin–orbit coupling, dispersion term or vibrational energy. Each run's spin is collinear and fixed. Open shells with no net spin were tried only on dangling bonds in a covalent crystal, or where some moments had turned over by themselves. Holes on separate anions were mostly tried only with parallel spins, so their net spin is undecided.", "known_error": "Against 60 measured levels of pairs, most of them in Si and none a deep one in an oxide, this method's HSE06 missed by 0.09 eV on average and by at most 0.42, so close levels or spins may be in the wrong order, and 14 of the 60 came out metastable or at or beyond a band's edge. Against 18 measured binding energies HSE06 missed by 0.21 eV on average and by at most 0.74, nearly always binding too strongly. Other functionals' values weren't checked against measurements. Levels in wide-gap oxides and nitrides are probably less sure, since they move with the share of exact exchange. The large cell moved about 95% of r²SCAN's levels and bindings by 0.09 eV or less, though it tends to move a layered host's further. Searching 61 defects again, with three times the random moves, found a lower state in HSE06 for 5 of them, by 0.2 to 0.5 eV, and at 7 of 183 stable charges.", "definitions": "The two parts are nearest neighbours of their kinds of site, and an interstitial lies beside its partner or on an atom beside it. A binding energy is the separate parts' energy less the pair's, so it's positive where they attract. At a fixed charge the parts share it in the cheapest way that their counted states allow, which may leave a hole (h⁺) or an electron (e⁻) to the crystal. At a given Fermi level each has its own stable charge, and electrons come and go at that level. A neutral defect is the lowest of its neutral state and its charged ones with their carriers given to the crystal, at the band's edge or self-trapped. Each charge has the lowest sites, shape and spin that were found for it, so a level may join states on unlike sites. Levels are thermodynamic. Stable charges, structures and unlabelled values are HSE06's. A level at or just beyond an edge is of a localised state, and may lie inside the real gap, above all where HSE06's is too narrow. Another functional's values are for the same charges, from its own valence band, and may lie outside its own gap. They're left out where no such state was obtained in it, or its lowest isn't counted. A state isn't counted if a carrier has over 30% of its weight spread on the far half of the atoms, so shallow, hydrogen-like levels are missing, and such a donor or acceptor shows as charged across the gap. Nor is one in which the host breaks down at an extreme charge, by joining its anions with more holes than the parts bring or by further atoms leaving their sites, though most that have a milder charge's shape do count, as do most pairs with v_O at +2. Such states weren't searched in full. A state's energy is its cell's less the perfect cell's, with its electrons exchanged at the valence band's top and no reservoir for its atoms. Its nearest atoms are in Å from its middle. An atom's moment is the spin in its share of the cell, which can be a neighbour's dangling bond's. A small v is a vacancy.", "notes_with_values_in_HSE06_unless_they_name_another_method": ["Some of these results are doubtful; see the notes after them."], "band_gap_eV": {"HSE06": 5.6, "PBE0": 6.32, "r2SCAN": 4.88}, "binding_energies": {"at_fixed_charge": [{"reaction": "S_N(+1) + v_N(+3) → S_N–v_N(+4)", "binding_eV": {"HSE06": -1.25, "PBE0": -1.25, "r2SCAN": -1.23, "r2SCAN_in_the_large_cell": -1.17}}, {"reaction": "S_N(+1) + v_N(+2) → S_N–v_N(+3)", "binding_eV": {"HSE06": -0.85, "PBE0": -0.85, "r2SCAN": -0.83, "r2SCAN_in_the_large_cell": -0.8}}, {"reaction": "S_N(+1) + v_N(+1) → S_N–v_N(+2)", "binding_eV": {"HSE06": -0.35, "PBE0": -0.35, "r2SCAN": -0.34, "r2SCAN_in_the_large_cell": -0.32}}, {"reaction": "S_N(+1) + v_N(0) → S_N–v_N(+1)", "binding_eV": {"HSE06": 0.49, "PBE0": 0.49, "r2SCAN": 0.49, "r2SCAN_in_the_large_cell": 0.49}}, {"reaction": "S_N(+1) + v_N(-1) → S_N–v_N(0)", "binding_eV": {"HSE06": 1.22, "PBE0": 1.22, "r2SCAN": 1.26, "r2SCAN_in_the_large_cell": 1.21}}, {"reaction": "S_N(0) + v_N(-1) → S_N–v_N(-1)", "binding_eV": {"HSE06": 1.67, "PBE0": 1.67, "r2SCAN": 1.6, "r2SCAN_in_the_large_cell": 1.62}}, {"reaction": "S_N(0) + v_N(-2) → S_N–v_N(-2)", "binding_eV": {"HSE06": 1.69, "PBE0": 1.69, "r2SCAN": 1.46, "r2SCAN_in_the_large_cell": 1.42}}], "by_fermi_level_in_HSE06": [{"fermi_level": "the valence band's top", "reaction": "S_N(+1) + v_N(+3) → S_N–v_N(+4)", "binding_eV": {"HSE06": -1.25}}, {"fermi_level": "mid-gap", "reaction": "S_N(+1) + v_N(+1) → S_N–v_N(+2)", "binding_eV": {"HSE06": -0.35}}, {"fermi_level": "the conduction band's bottom", "reaction": "S_N(0) + v_N(-2) → S_N–v_N(-2)", "binding_eV": {"HSE06": 1.69}}], "between_neutral_defects_in_HSE06": {"binding_eV": {"HSE06": 1.74}, "with_their_carriers_in_the_crystal": []}}, "stable_charges_in_HSE06": [4, 3, 2, 1, 0, -1, -2], "charge_transition_levels": [{"transition": "(+4/+3)", "above_valence_band_eV": {"HSE06": 0.42, "PBE0": 0.79, "r2SCAN": -0.23, "r2SCAN_in_the_large_cell": -0.16}, "below_conduction_band_in_HSE06_eV": 5.18}, {"transition": "(+3/+2)", "above_valence_band_eV": {"HSE06": 0.43, "PBE0": 0.8, "r2SCAN": -0.08, "r2SCAN_in_the_large_cell": -0.06}, "below_conduction_band_in_HSE06_eV": 5.17}, {"transition": "(+2/+1)", "above_valence_band_eV": {"HSE06": 3.4, "PBE0": 3.78, "r2SCAN": 2.78, "r2SCAN_in_the_large_cell": 2.8}, "below_conduction_band_in_HSE06_eV": 2.2}, {"transition": "(+1/0)", "above_valence_band_eV": {"HSE06": 4.05, "PBE0": 4.43, "r2SCAN": 3.5, "r2SCAN_in_the_large_cell": 3.55}, "below_conduction_band_in_HSE06_eV": 1.55}, {"transition": "(0/-1)", "above_valence_band_eV": {"HSE06": 4.85, "PBE0": 5.23, "r2SCAN": 4.32, "r2SCAN_in_the_large_cell": 4.27}, "below_conduction_band_in_HSE06_eV": 0.75}, {"transition": "(-1/-2)", "above_valence_band_eV": {"HSE06": 5.36, "PBE0": 5.74, "r2SCAN": 4.78, "r2SCAN_in_the_large_cell": 4.83}, "below_conduction_band_in_HSE06_eV": 0.24}], "parts_alone": {"S_N": {"stable_charges_in_HSE06": [1, 0], "charge_transition_levels": [{"transition": "(+1/0)", "above_valence_band_eV": {"HSE06": 5.29, "PBE0": 5.67, "r2SCAN": 4.65, "r2SCAN_in_the_large_cell": 4.67}, "below_conduction_band_in_HSE06_eV": 0.3}], "levels_at_or_just_beyond_an_edge_in_HSE06": [{"transition": "(0/-1)", "above_valence_band_eV": {"HSE06": 5.71, "PBE0": 6.09, "r2SCAN": 5.27, "r2SCAN_in_the_large_cell": 5.22}, "below_conduction_band_in_HSE06_eV": -0.11, "below_conduction_band_in_PBE0_eV": 0.24}]}, "v_N": {"stable_charges_in_HSE06": [3, 2, 1, 0, -1, -2], "charge_transition_levels": [{"transition": "(+3/+2)", "above_valence_band_eV": {"HSE06": 0.82, "PBE0": 1.19, "r2SCAN": 0.17, "r2SCAN_in_the_large_cell": 0.21}, "below_conduction_band_in_HSE06_eV": 4.78}, {"transition": "(+2/+1)", "above_valence_band_eV": {"HSE06": 0.93, "PBE0": 1.3, "r2SCAN": 0.42, "r2SCAN_in_the_large_cell": 0.42}, "below_conduction_band_in_HSE06_eV": 4.67}, {"transition": "(+1/0)", "above_valence_band_eV": {"HSE06": 4.24, "PBE0": 4.62, "r2SCAN": 3.6, "r2SCAN_in_the_large_cell": 3.6}, "below_conduction_band_in_HSE06_eV": 1.36}, {"transition": "(0/-1)", "above_valence_band_eV": {"HSE06": 4.78, "PBE0": 5.16, "r2SCAN": 4.28, "r2SCAN_in_the_large_cell": 4.28}, "below_conduction_band_in_HSE06_eV": 0.82}, {"transition": "(-1/-2)", "above_valence_band_eV": {"HSE06": 5.38, "PBE0": 5.76, "r2SCAN": 4.64, "r2SCAN_in_the_large_cell": 4.63}, "below_conduction_band_in_HSE06_eV": 0.22}], "levels_at_or_just_beyond_an_edge_in_HSE06": [{"transition": "(-2/-3)", "above_valence_band_eV": {"HSE06": 5.86, "PBE0": 6.25, "r2SCAN": 5.44, "r2SCAN_in_the_large_cell": 5.45}, "below_conduction_band_in_HSE06_eV": -0.26, "below_conduction_band_in_PBE0_eV": 0.08}]}}, "states": [{"method": "HSE06", "charge": 4, "stable_for_fermi_levels_eV": [0.0, 0.42], "net_spin_μB": 0, "structure": "One S lies 0.35 Å from a 4-fold site of N, with 4 Al at 2.22 to 2.33 Å. A 4-fold site of N is empty, 2.73 Å from the S. Of the host's other atoms, these have drawn together: N–Al from 3.08 to 2.11 Å and Al–N from 3.08 to 2.16 Å.", "energy_eV": {"HSE06": -133.973}, "of_which_Kumagai_Oba_correction_eV": 3.061, "nearest_atoms": ["S 0.00 -0.84 1.08", "Al 0.00 -1.29 -1.20", "Al 0.00 1.14 2.09", "Al 1.75 -1.95 2.05", "Al -1.75 -1.95 2.05", "Al 1.92 1.95 -0.35", "Al -1.92 1.96 -0.34", "Al 0.00 0.86 -3.67"], "next_state_found": {"method": "HSE06", "higher_by_eV": {"HSE06": 0.18}, "net_spin_μB": 0, "structure": "One S lies on a 4-fold site of N, with 4 Al at 2.15 to 2.36 Å. A 4-fold site of N is empty, 2.98 Å from the S. Of the host's other atoms, these have drawn together: Al–Al from 3.07 to 2.54 Å, Al–Al from 3.07 to 2.54 Å and Al–N from 3.08 to 2.09 Å."}}, {"method": "HSE06", "charge": 3, "stable_for_fermi_levels_eV": [0.42, 0.43], "net_spin_μB": 1, "structure": "One S lies on a 4-fold site of N, with 4 Al at 2.21 to 2.28 Å. A 4-fold site of N is empty, 2.87 Å from the S. Its largest moments, in μB, are 0.26 on Al, 0.17 on Al and 0.17 on Al.", "energy_eV": {"HSE06": -133.556}, "of_which_Kumagai_Oba_correction_eV": 1.791, "nearest_atoms": ["S 0.00 -0.86 1.15", "Al 0.00 -1.04 -1.13", "Al 1.75 1.88 -0.49", "Al -1.75 1.89 -0.49", "Al 0.00 1.16 2.04", "Al 1.77 -1.95 2.01", "Al -1.77 -1.95 2.01", "Al 0.00 0.89 -3.59"], "next_state_found": {"method": "HSE06", "higher_by_eV": {"HSE06": 0.07}, "net_spin_μB": 1, "structure": "One S lies on a 4-fold site of N, with 4 Al at 2.18 to 2.27 Å. A 4-fold site of N is empty, 3.02 Å from the S. Its largest moments, in μB, are 0.29 on Al, 0.19 on Al and 0.14 on Al."}}, {"method": "HSE06", "charge": 2, "stable_for_fermi_levels_eV": [0.43, 3.4], "net_spin_μB": 0, "structure": "One S lies on a 4-fold site of N, with 4 Al at 2.21 to 2.27 Å. A 4-fold site of N is empty, 2.95 Å from the S.", "energy_eV": {"HSE06": -133.125}, "of_which_Kumagai_Oba_correction_eV": 0.833, "nearest_atoms": ["S 0.00 -0.88 1.18", "Al 0.00 -0.89 -1.09", "Al 1.62 1.82 -0.58", "Al -1.62 1.82 -0.58", "Al 0.00 0.91 -3.24", "Al 0.00 1.17 2.01", "Al 1.78 -1.94 1.99", "Al -1.78 -1.94 1.99"], "next_state_found": {"method": "HSE06", "higher_by_eV": {"HSE06": 0.11}, "net_spin_μB": 0, "structure": "One S lies on a 4-fold site of N, with 4 Al at 2.21 to 2.29 Å. A 4-fold site of N is empty, 3.05 Å from the S."}}, {"method": "HSE06", "charge": 1, "stable_for_fermi_levels_eV": [3.4, 4.05], "net_spin_μB": 1, "structure": "One S lies on a 4-fold site of N, with 4 Al at 2.21 to 2.27 Å. A 4-fold site of N is empty, 2.99 Å from the S. Its largest moments, in μB, are 0.20 on Al, 0.15 on Al, 0.15 on Al and 0.14 on Al.", "energy_eV": {"HSE06": -129.724}, "of_which_Kumagai_Oba_correction_eV": 0.214, "nearest_atoms": ["S 0.73 -1.30 -0.01", "Al -1.11 -0.22 0.74", "Al 0.85 2.20 0.54", "Al -2.36 2.14 0.67", "Al -0.67 1.32 -1.93", "Al 2.60 -0.36 0.70", "Al 0.81 -3.42 0.70", "Al 0.82 -1.38 -2.27"], "next_state_found": {"method": "HSE06", "higher_by_eV": {"HSE06": 0.09}, "net_spin_μB": 1, "structure": "One S lies on a 4-fold site of N, with 4 Al at 2.21 to 2.29 Å. A 4-fold site of N is empty, 2.92 Å from the S. Its largest moments, in μB, are 0.18 on Al, 0.17 on Al, 0.15 on Al and 0.13 on Al."}}, {"method": "HSE06", "charge": 0, "stable_for_fermi_levels_eV": [4.05, 4.85], "net_spin_μB": 0, "structure": "One S lies on a 4-fold site of N, with 4 Al at 2.21 to 2.30 Å. A 4-fold site of N is empty, 2.95 Å from the S. Of the host's other atoms, these have drawn together: Al–Al from 3.11 to 2.54 Å.", "energy_eV": {"HSE06": -125.677}, "of_which_Kumagai_Oba_correction_eV": 0, "nearest_atoms": ["S 0.72 -1.29 0.00", "Al -1.16 -0.20 0.78", "Al 0.81 2.15 0.43", "Al -0.57 1.35 -1.86", "Al -2.34 2.05 0.71", "Al 2.61 -0.36 0.68", "Al 0.82 -3.42 0.68", "Al 0.83 -1.38 -2.25"], "next_state_found": {"method": "HSE06", "higher_by_eV": {"HSE06": 0.1}, "net_spin_μB": 0, "structure": "One S lies on a 4-fold site of N, with 4 Al at 2.22 to 2.31 Å. A 4-fold site of N is empty, 2.90 Å from the S. Of the host's other atoms, these have drawn together: Al–Al from 3.07 to 2.54 Å."}}, {"method": "HSE06", "charge": -1, "stable_for_fermi_levels_eV": [4.85, 5.36], "net_spin_μB": 1, "structure": "One S lies on a 4-fold site of N, with 4 Al at 2.21 to 2.33 Å. A 4-fold site of N is empty, 3.01 Å from the S. Of the host's other atoms, these have drawn together: Al–Al from 3.11 to 2.45 Å. Its largest moments, in μB, are 0.19 on Al, 0.19 on Al and 0.15 on Al.", "energy_eV": {"HSE06": -120.826}, "of_which_Kumagai_Oba_correction_eV": 0.168, "nearest_atoms": ["S 1.50 0.02 -0.01", "Al -0.54 0.94 0.64", "Al -1.43 -1.72 0.55", "Al -1.43 -0.05 -1.82", "Al -2.98 1.00 0.73", "Al 1.60 -2.07 0.69", "Al 3.37 1.00 0.69", "Al 1.60 -0.02 -2.24"], "next_state_found": {"method": "HSE06", "higher_by_eV": {"HSE06": 0.07}, "net_spin_μB": 1, "structure": "One S lies on a 4-fold site of N, with 4 Al at 2.21 to 2.33 Å. A 4-fold site of N is empty, 3.01 Å from the S. Of the host's other atoms, these have drawn together: Al–Al from 3.11 to 2.45 Å. Its largest moments, in μB, are 0.20 on Al, 0.19 on Al and 0.13 on Al."}}, {"method": "HSE06", "charge": -2, "stable_for_fermi_levels_eV": [5.36, 5.6], "net_spin_μB": 0, "structure": "One S lies on a 4-fold site of N, with 4 Al at 2.20 to 2.34 Å. A 4-fold site of N is empty, 3.03 Å from the S. Of the host's other atoms, these have drawn together: Al–Al from 3.11 to 2.39 Å.", "energy_eV": {"HSE06": -115.468}, "of_which_Kumagai_Oba_correction_eV": 0.725, "nearest_atoms": ["S 1.51 0.03 -0.01", "Al -0.61 0.83 0.55", "Al -1.42 -1.70 0.65", "Al -1.44 0.04 -1.80", "Al -2.98 1.00 0.70", "Al 3.37 1.00 0.69", "Al 1.58 -2.06 0.69", "Al 1.59 -0.02 -2.24"], "next_state_found": {"method": "HSE06", "higher_by_eV": {"HSE06": 0.08}, "net_spin_μB": 0, "structure": "One S lies on a 4-fold site of N, with 4 Al at 2.19 to 2.34 Å. A 4-fold site of N is empty, 3.02 Å from the S. Of the host's other atoms, these have drawn together: Al–Al from 3.11 to 2.39 Å."}}, {"method": "HSE06", "charge": -3, "stable_for_fermi_levels_eV": null, "net_spin_μB": 1, "structure": "One S lies on a 4-fold site of N, with 4 Al at 2.17 to 2.33 Å. A 4-fold site of N is empty, 3.08 Å from the S. Of the host's other atoms, these have drawn together: Al–Al from 3.11 to 2.41 Å. Its largest moments, in μB, are 0.16 on Al, 0.16 on Al, 0.15 on Al and 0.10 on Al.", "energy_eV": {"HSE06": -109.174}, "of_which_Kumagai_Oba_correction_eV": 1.645}], "search": {"charges_tried": [-4, -3, -2, -1, 0, 1, 2, 3, 4, 5, 6], "r2SCAN_relaxations_in_the_small_cell": 608, "r2SCAN_relaxations_in_the_main_cell": 59, "HSE06_relaxations": 32}, "host_crystal": {"lattice": "relaxed in r²SCAN", "primitive_cell_Å": ["3.1066 0.0000 0.0000", "-1.5533 2.6904 0.0000", "0.0000 0.0000 4.9785"], "atoms_Å": ["Al 0.0000 1.7936 0.0010", "Al 1.5533 0.8968 2.4902", "N 0.0000 1.7936 1.9008", "N 1.5533 0.8968 4.3900"], "static_permittivity_in_r2SCAN_xx_yy_zz": [7.7, 7.7, 9.1], "supercells": {"small": {"atoms": 72, "nearest_image_Å": 9.6}, "main": {"atoms": 160, "nearest_image_Å": 12.4, "matrix": [[-4, 0, 0], [1, -2, 2], [2, 5, 0]], "k_point": [0.188, 0.145, 0.25]}, "large": {"atoms": 320, "nearest_image_Å": 15.9}}}, "notes_on_the_results": {"notes_with_values_in_HSE06_unless_they_name_another_method": ["S_N–v_N(+4) has a charge correction of 3.1 eV, so its energy is less sure.", "S_N–v_N(+4) fits a point charge poorly, so its correction may be off by 0.2 eV, by a rough estimate.", "v_N(-1) has another spin within 0.1 eV, so its spin is undecided."]}, "run_times": ["search of many r²SCAN relaxations, four at a time, in the small cell, 16 runs (71 to 72 atoms): 371 to 987 s each on 16 vCPUs (AMD EPYC).", "r²SCAN relaxation, in the main cell, 63 runs: 26 to 263 s each on 8 vCPUs (AMD EPYC, Intel Xeon).", "HSE06 band edges, in the primitive cell (4 atoms): 8 s on 32 vCPUs (AMD EPYC).", "r²SCAN band edges, in the primitive cell, 2 runs (4 atoms): 6 to 10 s each on 32 vCPUs (AMD EPYC).", "HSE06 relaxation, in the main cell, 33 runs: 5 to 12 s each on one H100.", "r²SCAN relaxation, in the large cell: 29 s on 32 vCPUs (AMD EPYC).", "r²SCAN relaxation, in the large cell, 7 runs: 5 to 8 s each on one H100.", "PBE0 relaxation, in the main cell, 8 runs: 4 to 8 s each on one H100.", "PBE0 band edges, in the primitive cell (4 atoms): 9 s on 32 vCPUs (AMD EPYC)."]}